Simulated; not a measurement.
{"formula": "K2UO3S", "space_group": "Immm", "property": "refractive index and optical absorption", "method": {"name": "r²SCAN with spin–orbit coupling, by independent particles, with the shift that would give HSE06's gap without the coupling, and without excitons, local fields or phonons", "program": "dft", "known_error": "In our tests it missed 15 measured gaps of compounds of Tl, Pb or Bi by 0.4 eV on average, mostly too low, and eight refractive indices were 4% too high."}, "notes": ["Each transition is smeared by 0.1 eV, which limits how well an onset is placed.", "The remaining notes are on the crystal's structure and ground state.", "Where empty 5f levels set the gap, that in r²SCAN can be far narrower than a hybrid functional's, and we haven't tested it against measurement.", "With spin–orbit coupling a gap in r²SCAN is usually too narrow, so it needn't be nearer the real one than the gap without."], "caution": "Some of these results are doubtful; see the notes after them.", "structure": {"cell": {"a": 4.303, "b": 5.443, "c": 13.32}, "sites": [["K", "4i", 0, 0, 0.3397], ["U", "2a", 0, 0, 0], ["O", "2b", 0, 0.5, 0.5], ["O", "4i", 0, 0, 0.1412], ["S", "2d", 0.5, 0, 0.5]], "relaxed_in": "r²SCAN", "starting_structure": "a calculated one from the Alexandria database"}, "values": {"refractive_index_at_long_wavelengths": 1.93, "electronic_permittivity": 3.71, "refractive_index_at_589_nm": 2.03, "refractive_index_at_589_nm_by_polarisation": {"along a": 1.99, "along b": 2.2, "along c": 1.88}, "birefringence_at_long_wavelengths": 0.185, "birefringence_at_589_nm": 0.319, "abbe_number": 8.4, "onset_of_direct_absorption_at_1_per_μm_eV": 2.82, "onset_above_band_gap_eV": 0.24, "onset_of_direct_absorption_at_10_per_μm_eV": 2.99, "direct_absorption_at_589_nm_per_μm": 0, "efficiency_of_an_ideal_solar_cell_0.5_μm_thick_by_direct_absorption_percent": 6.0}, "ground_state": {"method": "r²SCAN", "program": "dft", "energy_above_hull_meV_per_atom": 106, "magnetic_order": "none"}, "notes_on_the_results": {"notes": ["Every transition is moved up by 1.08 eV, which without the coupling would make the least direct gap 3.12 eV, as in HSE06. The coupling narrows r²SCAN's least direct gap by 0.30 eV, to 1.74 eV, which the shift makes 2.82 eV. It narrows r²SCAN's band gap by 0.54 eV, and the same change turns the 3.12 eV in HSE06 into 2.58 eV.", "Some polarisation reaches 1 per μm at 2.82 eV, and at 3.55 eV all of them do, a spread of 0.73 eV. By axis, it is first reached at 2.84 eV along a, 2.82 eV along b and 3.55 eV along c.", "Up to 10 eV, the mean ε₂, smoothed by 0.1 eV, has 6 peaks, of which the lowest in energy and the most prominent are 1.6 at 3.1 eV, 2.5 at 4.0 eV, 2.2 at 5.8 eV and 4.3 at 8.3 eV.", "Sunlight (AM1.5G) offers 5.3 mA/cm² above the band gap of 2.58 eV, of which a film 500 nm thick on a mirror, with no reflection at its front, absorbs 2.9 by direct transitions. With only the radiative loss of a perfect absorber with that gap, a film's efficiency would be 6.0%.", "Without the coupling, by the same functional and shift, absorption would reach 1 per μm at 3.12 eV, which is at its band gap of 3.12 eV; the spread between polarisations would be 0.95 eV; the index at 589 nm would be 2.03; the Abbe number would be 10.3; a film's efficiency would be 3.3%.", "With an empty 5f shell, the real absorption can begin far under HSE06's gap. UO₃'s begins about 1 eV under it (Wei et al., Chem. Sci. 16, 6744, 2025), and uranyl salts absorb from 2.5 eV (Skrodzki et al., Sci. Rep. 8, 11629, 2018), though our HSE06 gives UO₂F₂ a gap of 5.0 eV. r²SCAN misplaces the f levels of uranium, so the transitions from or to them are unreliable.", "HSE06's own gap with the coupling is 2.69 eV, where this spectrum takes 2.58."]}, "run_times": {"this_property": ["r²SCAN single point (7 atoms, 72 k-points): 10 s on 4 vCPUs (Intel Xeon).", "HSE06 single point with band energies (7 atoms, 72 k-points, bands at 1 k-point): 32 s on 16 vCPUs (Intel Xeon).", "r²SCAN+SOC single point with band energies (7 atoms, 72 k-points, with a search for the band edges over many further k-points): 11 s on 16 vCPUs (Intel Xeon).", "r²SCAN+SOC single point with independent-particle optics (7 atoms, 144 k-points, 9,216-point k-mesh for the optics, 84 empty bands): 22 min on 32 vCPUs (Intel Xeon).", "r²SCAN single point with independent-particle optics (7 atoms, 144 k-points, 9,216-point k-mesh for the optics, 70 bands): 41 s on 16 vCPUs (Intel Xeon).", "r²SCAN single point with independent-particle optics (7 atoms, 120 k-points, 60-point k-mesh for the optics, 70 bands, k·p interpolation between the k-points): 55 s on 4 vCPUs (Intel Xeon).", "Together these used 12 vCPU-hours."]}}